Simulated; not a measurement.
{"formula": "CuAsCl", "space_group": "R-3m", "property": "orbital make-up of the electronic states", "method": {"name": "r²SCAN+rVV10, with Löwdin's projections of the states", "program": "our DFT code", "known_error": "In our tests on 61 crystals, our DFT code and VASP agreed within 0.05 eV on a centre and 1 point on a share nine times in ten, but another choice of orbitals often changes a share by 10 to 60% of itself, and typically moves a centre by 0.1 eV, or by 0.3 for an early metal's d and 0.7 for a metal's p."}, "notes": ["Our DFT code projects the states on free atoms' orbitals, made orthogonal by Löwdin's method, and our own script averages over energy, so counts and shares are approximate.", "A shell's centre is the mean energy of the middle 80% of its filled states, over all its element's atoms, and its marks are the means around their 10% and 90% points. Its count includes its share of the bonds, so a formally empty shell has one too.", "Energies are from the valence-band top, and states are counted down to −12 eV, or −17 for As 4s, As 4p and Cl 3p. A shell may have gaps between its marks, so its centre is a mean and needn't be a level. Weight in a distant band can pull a mark far out, and the centre too.", "The shares of the highest filled and the lowest empty state are means over any states that are degenerate with them. Those within 0.3 eV can differ, since a flatter band nearby can outweigh that state.", "The rest of the states lies in shells that aren't named, such as most elements' outer s, or in no orbital, as between the atoms. Most metals' empty p shells aren't projected on, so their neighbours' counts and shares take in part of that weight.", "The remaining notes are on the crystal's structure and ground state.", "r²SCAN binds monovalent Cu in halides too weakly against divalent Cu and the metal, by 0.3 to 0.5 eV for each Cu atom in our tests against measurement. So it makes the real CuCl, CuBr and CuI unstable, and halides with less Cu too stable.", "r²SCAN+rVV10 puts Cu's and Ag's filled d levels too high, so such a compound's gap is typically 1 to 2 eV too narrow, and can close."], "structure": {"cell": {"a": 3.671, "c": 31.851}, "sites": [["Cu", "6c", 0, 0, 0.0738], ["As", "6c", 0, 0, 0.1456], ["Cl", "6c", 0, 0, 0.3791]], "relaxed_in": "r²SCAN+rVV10", "starting_structure": "a calculated one from the Alexandria database"}, "values": {"filled_shells": {"Cu 3d": {"electrons_per_atom": 9.7, "centre_eV": -1.83, "lower_mark_eV": -4.0, "upper_mark_eV": -0.8}, "As 4s": {"electrons_per_atom": 1.7, "centre_eV": -11.79, "lower_mark_eV": -14.8, "upper_mark_eV": -5.7}, "As 4p": {"electrons_per_atom": 3.3, "centre_eV": null, "lower_mark_eV": null, "upper_mark_eV": -1.7}, "Cl 3p": {"electrons_per_atom": 5.6, "centre_eV": -4.34, "lower_mark_eV": -5.8, "upper_mark_eV": -1.1}}, "shares_within_0.3_eV_of_the_valence_band_top_percent": {"Cu 3d": 51, "Cl 3p": 28, "As 4p": 15, "As 4s": 3, "the rest": 4}, "shares_within_0.3_eV_of_the_conduction_band_bottom_percent": {"As 4p": 65, "As 4s": 10, "Cu 3d": 7, "Cl 3p": 6, "the rest": 11}, "shares_of_the_highest_filled_state_percent": {"Cu 3d": 43, "Cl 3p": 30, "As 4p": 19, "As 4s": 3, "the rest": 4}, "shares_of_the_lowest_empty_state_percent": {"As 4p": 51, "As 4s": 29, "Cl 3p": 6, "Cu 3d": 3, "the rest": 10}}, "ground_state": {"method": "r²SCAN+rVV10", "program": "our DFT code", "energy_above_hull_meV_per_atom": 8, "magnetic_order": "none"}, "notes_on_the_results": {"notes": ["Part of As 4p lies far down, among the s bands, which pull its lower mark down to −9.3 eV, and can pull its centre too, which comes out at −4.57 eV, so neither is given as a value.", "The remaining notes are on the crystal's structure and ground state.", "The crystal's relaxation began in space group C2/m with 6 atoms in the primitive cell, and ended within 0.03 Å of the higher symmetry of space group R-3m.", "The crystal lies 8 meV per atom above another structure of this formula, one from our own calculations in space group P-3m1."]}, "run_times": {"this_property": ["Our DFT code, r²SCAN+rVV10 single point with density of states (6 atoms, 243 k-points, 1,944-point k-mesh for the density of states): 10 s on 16 vCPUs (AMD EPYC)."]}}